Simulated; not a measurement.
{"material": "amorphous Tm₀.₉Ti₀.₁O₁.₅₅ on 4H-SiC", "family": "amorphous insulators on GaN and silicon carbide", "design": {"channel": "4H-SiC", "host": "Tm", "guest": "Ti", "share": 0.1, "nitrogen": 0}, "what": "one periodic stack of amorphous Tm₀.₉Ti₀.₁O₁.₅₅ and 4H-SiC(0001), with two interfaces", "formula": "Ti4Tm32C120H24O68Si120", "method": "Quenched from the melt with the learned potential PET-MAD, and partly relaxed in r²SCAN (our DFT code) with the channel's inner planes held. The barriers use this stack's line-up, HSE06 edges for the channel, and dielectric-dependent PBE0 edges for the vibrating glass. The channel is two mirrored halves, whose backs are capped with hydrogen and face each other across a gap.", "check_against_measurements": {"summary": "Barriers for holes were compared with 18 photoemission values from three groups, mostly of simple oxides on GaN. A change of insulator within one group's values was 0.63 eV off, against 1.03 eV for predicting no change, but among the metal oxides alone it was hardly better than predicting no change. Barriers for electrons failed the same check (1.6 eV off, no better than no change), and oxynitrides, the interface's own dipole and the other properties are unchecked.", "properties": {"barrier for holes": {"bar": "missed, with an error in a change of 0.63 eV, where 0.5 was allowed and predicting no change gives 1.03", "least_change_taken_as_resolved": "0.65 eV"}}, "failed": {"barrier for electrons": "an error in a change of 1.63 eV, against a bar of 0.50 and 1.60 for predicting no change"}}, "known_limit": "Against 12 measured cases on GaN and SiC, ten of this method's conduction edges were within about 0.8 eV, as often high as low. MgO's was about 3 eV too low, and that of an oxide of Al and Ti 1.5 eV too high. So a change in the barrier for electrons between insulators was no better than predicting none. Where our DFT code holds a lanthanide's 4f shell in the core, it uses pslibrary's PAW files with an added f projector. That projector was set by agreement with VASP, so a repeat in VASP isn't wholly independent.", "caveats": ["The learned potential treated Tm as Lu. DFT has Tm with its 4f shell in the core, so the edges leave out any 4f levels.", "By our own rule, a cell is partly crystallised if its cations' strongest Bragg peak is over half a perfect crystal's. Glassy ones have 0.15 to 0.4 of it, and some lie between.", "The hybrid's gaps of these glasses can miss those of real films by about 2 eV either way. Silica's is 9.9 eV against a measured 8.9 (Afanas'ev and Stesmans, 2000), and MgO's barriers on GaN are 2.3 eV for holes and 0.1 for electrons, against a measured 1.2 and 2.8 (Supardan and colleagues, 2019)."], "quench_ps": 13.8, "partly_crystallised": false, "strongest_bragg_peak_of_the_cations": 0.411, "barriers_ev": {"electrons": 0.702, "holes": 1.819}, "r2scan_gap_at_one_k_point_ev": 1.466, "largest_force_left_ev_angstrom": 0.075, "structure_from_learned_potential": {"lattice_angstrom": [[9.228, 5.328, 0.0], [-9.228, 5.328, 0.0], [0.0, 0.0, 44.15]], "sites_fractional": [["Si", 0.996, 0.5042, 0.6198], ["Si", 0.1572, 0.83, 0.6221], ["Si", 0.9959, 0.0009, 0.6236], ["Si", 0.1656, 0.3371, 0.62], ["Si", 0.3314, 0.6714, 0.6227], ["Si", 0.3299, 0.1678, 0.621], ["Si", 0.4919, 0.4969, 0.6176], ["Si", 0.6655, 0.8386, 0.6222], ["Si", 0.4985, 0.0043, 0.6199], ["Si", 0.6608, 0.3353, 0.6191], ["Si", 0.8256, 0.6679, 0.6203], ["Si", 0.8319, 0.17, 0.6202], ["C", 0.1646, 0.6687, 0.6067], ["C", 0.3277, 0.9994, 0.6076], ["C", 0.1633, 0.168, 0.6073], ["C", 0.3284, 0.5036, 0.6059], ["C", 0.4985, 0.8365, 0.6071], ["C", 0.4944, 0.3313, 0.605], ["C", 0.6602, 0.6685, 0.6064], ["C", 0.8323, 0.0034, 0.6075], ["C", 0.6661, 0.1698, 0.6058], ["C", 0.8287, 0.5021, 0.6059], ["C", 0.9944, 0.8346, 0.607], ["C", 0.9983, 0.336, 0.6068], ["Si", 0.1667, 0.6675, 0.564], ["Si", 0.3319, 0.9996, 0.5642], ["Si", 0.1659, 0.1665, 0.5641], ["Si", 0.3321, 0.501, 0.5634], ["Si", 0.4997, 0.8336, 0.5642], ["Si", 0.4988, 0.3324, 0.5629], ["Si", 0.6658, 0.6676, 0.5637], ["Si", 0.8332, 0.0003, 0.5642], ["Si", 0.6668, 0.1669, 0.5633], ["Si", 0.8327, 0.5007, 0.5634], ["Si", 0.9992, 0.8338, 0.5642], ["Si", 0.9998, 0.3336, 0.5636], ["C", 0.1667, 0.5, 0.5495], ["C", 0.3333, 0.8333, 0.5495], ["C", 0.1667, 1.0, 0.5495], ["C", 0.3333, 0.3333, 0.5495], ["C", 0.5, 0.6667, 0.5495], ["C", 0.5, 0.1667, 0.5495], ["C", 0.6667, 0.5, 0.5495], ["C", 0.8333, 0.8333, 0.5495], ["C", 0.6667, 1.0, 0.5495], ["C", 0.8333, 0.3333, 0.5495], ["C", 0.0, 0.6667, 0.5495], ["C", 0.0, 0.1667, 0.5495], ["Si", 0.1667, 0.5, 0.5066], ["Si", 0.3333, 0.8333, 0.5066], ["Si", 0.1667, 1.0, 0.5066], ["Si", 0.3333, 0.3333, 0.5066], ["Si", 0.5, 0.6667, 0.5066], ["Si", 0.5, 0.1667, 0.5066], ["Si", 0.6667, 0.5, 0.5066], ["Si", 0.8333, 0.8333, 0.5066], ["Si", 0.6667, 1.0, 0.5066], ["Si", 0.8333, 0.3333, 0.5066], ["Si", 0.0, 0.6667, 0.5066], ["Si", 0.0, 0.1667, 0.5066], ["C", 0.1667, 0.6667, 0.4924], ["C", 0.3333, 0.0, 0.4924], ["C", 0.1667, 0.1667, 0.4924], ["C", 0.3333, 0.5, 0.4924], ["C", 0.5, 0.8333, 0.4924], ["C", 0.5, 0.3333, 0.4924], ["C", 0.6667, 0.6667, 0.4924], ["C", 0.8333, 0.0, 0.4924], ["C", 0.6667, 0.1667, 0.4924], ["C", 0.8333, 0.5, 0.4924], ["C", 0.0, 0.8333, 0.4924], ["C", 0.0, 0.3333, 0.4924], ["Si", 0.1667, 0.6667, 0.4496], ["Si", 0.3333, 0.0, 0.4496], ["Si", 0.1667, 0.1667, 0.4496], ["Si", 0.3333, 0.5, 0.4496], ["Si", 0.5, 0.8333, 0.4496], ["Si", 0.5, 0.3333, 0.4496], ["Si", 0.6667, 0.6667, 0.4496], ["Si", 0.8333, 0.0, 0.4496], ["Si", 0.6667, 0.1667, 0.4496], ["Si", 0.8333, 0.5, 0.4496], ["Si", 0.0, 0.8333, 0.4496], ["Si", 0.0, 0.3333, 0.4496], ["C", 1.0, 0.5, 0.4355], ["C", 0.1667, 0.8333, 0.4355], ["C", 0.0, 0.0, 0.4355], ["C", 0.1667, 0.3333, 0.4355], ["C", 0.3333, 0.6667, 0.4355], ["C", 0.3333, 0.1667, 0.4355], ["C", 0.5, 0.5, 0.4355], ["C", 0.6667, 0.8333, 0.4355], ["C", 0.5, 1.0, 0.4355], ["C", 0.6667, 0.3333, 0.4355], ["C", 0.8333, 0.6667, 0.4355], ["C", 0.8333, 0.1667, 0.4355], ["Si", 1.0, 0.5, 0.3926], ["Si", 0.1667, 0.8333, 0.3926], ["Si", 0.0, 0.0, 0.3926], ["Si", 0.1667, 0.3333, 0.3926], ["Si", 0.3333, 0.6667, 0.3926], ["Si", 0.3333, 0.1667, 0.3926], ["Si", 0.5, 0.5, 0.3926], ["Si", 0.6667, 0.8333, 0.3926], ["Si", 0.5, 1.0, 0.3926], ["Si", 0.6667, 0.3333, 0.3926], ["Si", 0.8333, 0.6667, 0.3926], ["Si", 0.8333, 0.1667, 0.3926], ["C", 0.1667, 0.6667, 0.3783], ["C", 0.3333, 0.0, 0.3783], ["C", 0.1667, 0.1667, 0.3783], ["C", 0.3333, 0.5, 0.3783], ["C", 0.5, 0.8333, 0.3783], ["C", 0.5, 0.3333, 0.3783], ["C", 0.6667, 0.6667, 0.3783], ["C", 0.8333, 0.0, 0.3783], ["C", 0.6667, 0.1667, 0.3783], ["C", 0.8333, 0.5, 0.3783], ["C", 0.0, 0.8333, 0.3783], ["C", 0.0, 0.3333, 0.3783], ["H", 0.1667, 0.6667, 0.3541], ["H", 0.3333, 0.0, 0.3541], ["H", 0.1667, 0.1667, 0.3541], ["H", 0.3333, 0.5, 0.3541], ["H", 0.5, 0.8333, 0.3541], ["H", 0.5, 0.3333, 0.3541], ["H", 0.6667, 0.6667, 0.3541], ["H", 0.8333, 0.0, 0.3541], ["H", 0.6667, 0.1667, 0.3541], ["H", 0.8333, 0.5, 0.3541], ["H", 0.0, 0.8333, 0.3541], ["H", 0.0, 0.3333, 0.3541], ["Si", 0.0048, 0.4989, 0.0003], ["Si", 0.1721, 0.8341, 0.0005], ["Si", 0.0041, 0.0015, 0.0011], ["Si", 0.1698, 0.3334, 0.0012], ["Si", 0.3361, 0.6674, 0.9998], ["Si", 0.3371, 0.1662, 0.0011], ["Si", 0.4987, 0.4967, 0.9992], ["Si", 0.6715, 0.8365, 0.9982], ["Si", 0.504, 0.0042, 0.0001], ["Si", 0.672, 0.3324, 0.0012], ["Si", 0.8366, 0.6669, 0.9986], ["Si", 0.8397, 0.1677, 0.0019], ["C", 0.1697, 0.667, 0.0144], ["C", 0.3363, 0.0002, 0.015], ["C", 0.17, 0.1666, 0.0148], ["C", 0.3361, 0.501, 0.0144], ["C", 0.5047, 0.8353, 0.013], ["C", 0.5036, 0.3336, 0.0143], ["C", 0.6686, 0.6671, 0.0122], ["C", 0.8361, 0.9988, 0.0144], ["C", 0.6714, 0.1665, 0.0151], ["C", 0.8378, 0.5024, 0.0137], ["C", 0.0026, 0.833, 0.0135], ["C", 0.0039, 0.3338, 0.0154], ["Si", 0.1672, 0.6667, 0.0571], ["Si", 0.3338, 0.9999, 0.0574], ["Si", 0.1671, 0.1666, 0.0574], ["Si", 0.3339, 0.5004, 0.0571], ["Si", 0.5011, 0.8337, 0.0565], ["Si", 0.5005, 0.3335, 0.0571], ["Si", 0.6669, 0.6669, 0.0563], ["Si", 0.8333, 0.9993, 0.0573], ["Si", 0.6673, 0.1665, 0.0575], ["Si", 0.8342, 0.5009, 0.0569], ["Si", 0.0002, 0.8329, 0.0569], ["Si", 0.0006, 0.3336, 0.0576], ["C", 0.1667, 0.5, 0.0712], ["C", 0.3333, 0.8333, 0.0712], ["C", 0.1667, 1.0, 0.0712], ["C", 0.3333, 0.3333, 0.0712], ["C", 0.5, 0.6667, 0.0712], ["C", 0.5, 0.1667, 0.0712], ["C", 0.6667, 0.5, 0.0712], ["C", 0.8333, 0.8333, 0.0712], ["C", 0.6667, 1.0, 0.0712], ["C", 0.8333, 0.3333, 0.0712], ["C", 0.0, 0.6667, 0.0712], ["C", 0.0, 0.1667, 0.0712], ["Si", 0.1667, 0.5, 0.1141], ["Si", 0.3333, 0.8333, 0.1141], ["Si", 0.1667, 1.0, 0.1141], ["Si", 0.3333, 0.3333, 0.1141], ["Si", 0.5, 0.6667, 0.1141], ["Si", 0.5, 0.1667, 0.1141], ["Si", 0.6667, 0.5, 0.1141], ["Si", 0.8333, 0.8333, 0.1141], ["Si", 0.6667, 1.0, 0.1141], ["Si", 0.8333, 0.3333, 0.1141], ["Si", 0.0, 0.6667, 0.1141], ["Si", 0.0, 0.1667, 0.1141], ["C", 0.1667, 0.6667, 0.1283], ["C", 0.3333, 0.0, 0.1283], ["C", 0.1667, 0.1667, 0.1283], ["C", 0.3333, 0.5, 0.1283], ["C", 0.5, 0.8333, 0.1283], ["C", 0.5, 0.3333, 0.1283], ["C", 0.6667, 0.6667, 0.1283], ["C", 0.8333, 0.0, 0.1283], ["C", 0.6667, 0.1667, 0.1283], ["C", 0.8333, 0.5, 0.1283], ["C", 0.0, 0.8333, 0.1283], ["C", 0.0, 0.3333, 0.1283], ["Si", 0.1667, 0.6667, 0.1711], ["Si", 0.3333, 0.0, 0.1711], ["Si", 0.1667, 0.1667, 0.1711], ["Si", 0.3333, 0.5, 0.1711], ["Si", 0.5, 0.8333, 0.1711], ["Si", 0.5, 0.3333, 0.1711], ["Si", 0.6667, 0.6667, 0.1711], ["Si", 0.8333, 0.0, 0.1711], ["Si", 0.6667, 0.1667, 0.1711], ["Si", 0.8333, 0.5, 0.1711], ["Si", 0.0, 0.8333, 0.1711], ["Si", 0.0, 0.3333, 0.1711], ["C", 1.0, 0.5, 0.1852], ["C", 0.1667, 0.8333, 0.1852], ["C", 0.0, 0.0, 0.1852], ["C", 0.1667, 0.3333, 0.1852], ["C", 0.3333, 0.6667, 0.1852], ["C", 0.3333, 0.1667, 0.1852], ["C", 0.5, 0.5, 0.1852], ["C", 0.6667, 0.8333, 0.1852], ["C", 0.5, 1.0, 0.1852], ["C", 0.6667, 0.3333, 0.1852], ["C", 0.8333, 0.6667, 0.1852], ["C", 0.8333, 0.1667, 0.1852], ["Si", 1.0, 0.5, 0.2281], ["Si", 0.1667, 0.8333, 0.2281], ["Si", 0.0, 0.0, 0.2281], ["Si", 0.1667, 0.3333, 0.2281], ["Si", 0.3333, 0.6667, 0.2281], ["Si", 0.3333, 0.1667, 0.2281], ["Si", 0.5, 0.5, 0.2281], ["Si", 0.6667, 0.8333, 0.2281], ["Si", 0.5, 1.0, 0.2281], ["Si", 0.6667, 0.3333, 0.2281], ["Si", 0.8333, 0.6667, 0.2281], ["Si", 0.8333, 0.1667, 0.2281], ["C", 0.1667, 0.6667, 0.2424], ["C", 0.3333, 0.0, 0.2424], ["C", 0.1667, 0.1667, 0.2424], ["C", 0.3333, 0.5, 0.2424], ["C", 0.5, 0.8333, 0.2424], ["C", 0.5, 0.3333, 0.2424], ["C", 0.6667, 0.6667, 0.2424], ["C", 0.8333, 0.0, 0.2424], ["C", 0.6667, 0.1667, 0.2424], ["C", 0.8333, 0.5, 0.2424], ["C", 0.0, 0.8333, 0.2424], ["C", 0.0, 0.3333, 0.2424], ["H", 0.1667, 0.6667, 0.2666], ["H", 0.3333, 0.0, 0.2666], ["H", 0.1667, 0.1667, 0.2666], ["H", 0.3333, 0.5, 0.2666], ["H", 0.5, 0.8333, 0.2666], ["H", 0.5, 0.3333, 0.2666], ["H", 0.6667, 0.6667, 0.2666], ["H", 0.8333, 0.0, 0.2666], ["H", 0.6667, 0.1667, 0.2666], ["H", 0.8333, 0.5, 0.2666], ["H", 0.0, 0.8333, 0.2666], ["H", 0.0, 0.3333, 0.2666], ["O", 0.1719, 0.33, 0.9644], ["Tm", 0.9163, 0.6084, 0.6906], ["O", 0.507, 0.7274, 0.8079], ["O", 0.9427, 0.9543, 0.9103], ["Tm", 0.1514, 0.9792, 0.6907], ["O", 0.5003, 0.0286, 0.9036], ["O", 0.9928, 0.8101, 0.7208], ["O", 0.7208, 0.5709, 0.7168], ["O", 0.6097, 0.2222, 0.86], ["O", 0.8013, 0.1227, 0.9108], ["O", 0.2849, 0.4872, 0.7648], ["O", 0.4466, 0.3509, 0.8399], ["O", 0.1588, 0.256, 0.8102], ["O", 0.3284, 0.6706, 0.9007], ["Tm", 0.8749, 0.3872, 0.7509], ["O", 0.1644, 0.8474, 0.7918], ["O", 0.9258, 0.6011, 0.7675], ["O", 0.7455, 0.4678, 0.8225], ["Tm", 0.3616, 0.0365, 0.8684], ["O", 0.1721, 0.3454, 0.6585], ["O", 0.2874, 0.917, 0.7135], ["Tm", 0.6461, 0.4446, 0.8644], ["O", 0.4709, 0.4725, 0.6541], ["O", 0.9982, 0.0032, 0.6602], ["Ti", 0.0629, 0.375, 0.8223], ["O", 0.2778, 0.4872, 0.8428], ["Tm", 0.7236, 0.9058, 0.8049], ["O", 0.0082, 0.4852, 0.9636], ["O", 0.9816, 0.3288, 0.7843], ["O", 0.8401, 0.6718, 0.9604], ["O", 0.9361, 0.242, 0.8477], ["Tm", 0.7778, 0.9892, 0.712], ["O", 0.0644, 0.5532, 0.7195], ["Tm", 0.3616, 0.8463, 0.9314], ["Tm", 0.9467, 0.6545, 0.815], ["O", 0.1498, 0.0459, 0.8514], ["O", 0.3674, 0.7975, 0.7593], ["Tm", 0.5294, 0.379, 0.7437], ["O", 0.5001, 0.016, 0.9635], ["Ti", 0.3107, 0.3199, 0.6815], ["O", 0.3449, 0.193, 0.9005], ["O", 0.8908, 0.8395, 0.811], ["O", 0.6909, 0.8543, 0.9596], ["Tm", 0.1861, 0.1802, 0.9339], ["Tm", 0.2018, 0.0612, 0.8031], ["O", 0.5124, 0.0248, 0.6569], ["Tm", 0.0249, 0.3783, 0.6889], ["Tm", 0.1357, 0.662, 0.8732], ["O", 0.7138, 0.8952, 0.8555], ["Tm", 0.3938, 0.4505, 0.8034], ["O", 0.9504, 0.2178, 0.7252], ["O", 0.7589, 0.8904, 0.7561], ["O", 0.4902, 0.4873, 0.9622], ["O", 0.988, 0.5044, 0.6565], ["Tm", 0.3907, 0.8765, 0.8047], ["O", 0.35, 0.825, 0.8514], ["O", 0.6549, 0.296, 0.763], ["Ti", 0.8355, 0.0155, 0.9378], ["O", 0.6299, 0.0614, 0.7085], ["Tm", 0.7184, 0.1005, 0.8645], ["O", 0.3379, 0.1659, 0.9639], ["O", 0.0653, 0.5503, 0.8299], ["Tm", 0.2438, 0.2783, 0.8628], ["Tm", 0.4663, 0.6938, 0.8615], ["O", 0.3372, 0.2506, 0.7719], ["O", 0.0192, 0.4959, 0.9053], ["O", 0.1974, 0.1966, 0.7109], ["O", 0.561, 0.7728, 0.7119], ["O", 0.391, 0.0724, 0.818], ["Tm", 0.6472, 0.5788, 0.9303], ["O", 0.3327, 0.67, 0.963], ["O", 0.6798, 0.3234, 0.9647], ["O", 0.6731, 0.8427, 0.6591], ["O", 0.1724, 0.3207, 0.904], ["O", 0.8055, 0.6587, 0.6571], ["Tm", 0.8457, 0.3458, 0.9314], ["O", 0.8332, 0.1849, 0.6589], ["Tm", 0.1567, 0.7574, 0.7465], ["Tm", 0.8155, 0.7157, 0.7543], ["O", 0.8532, 0.1668, 0.9646], ["O", 0.6368, 0.0484, 0.8129], ["O", 0.337, 0.681, 0.6593], ["O", 0.5865, 0.56, 0.7713], ["O", 0.0044, 0.0066, 0.9631], ["Tm", 0.4265, 0.8588, 0.6916], ["O", 0.8059, 0.3563, 0.7025], ["O", 0.3244, 0.1741, 0.659], ["O", 0.6451, 0.3242, 0.656], ["O", 0.9438, 0.7057, 0.8665], ["Tm", 0.1359, 0.2754, 0.7573], ["O", 0.6821, 0.411, 0.9125], ["O", 0.1781, 0.8373, 0.9633], ["O", 0.5889, 0.6029, 0.8859], ["Ti", 0.6847, 0.2, 0.6785], ["Tm", 0.9223, 0.8899, 0.8605], ["Tm", 0.1914, 0.4945, 0.9308], ["O", 0.4281, 0.4517, 0.7096], ["Tm", 0.0222, 0.8181, 0.9314], ["O", 0.1966, 0.8555, 0.9025], ["Tm", 0.5065, 0.196, 0.932], ["Tm", 0.6124, 0.6381, 0.6835], ["O", 0.1395, 0.8198, 0.6587], ["Tm", 0.6092, 0.2411, 0.81], ["Tm", 0.476, 0.684, 0.7549]]}, "structure_after_r2scan": {"lattice_angstrom": [[9.228, 5.328, 0.0], [-9.228, 5.328, 0.0], [0.0, 0.0, 44.15]], "sites_fractional": [["Si", 0.9966, 0.5025, 0.6196], ["Si", 0.1571, 0.8281, 0.6218], ["Si", 0.9953, 0.9992, 0.6234], ["Si", 0.166, 0.3355, 0.6196], ["Si", 0.332, 0.6699, 0.6223], ["Si", 0.3298, 0.166, 0.6207], ["Si", 0.4914, 0.4947, 0.6173], ["Si", 0.6658, 0.8376, 0.6221], ["Si", 0.498, 0.0026, 0.6198], ["Si", 0.6609, 0.3337, 0.6191], ["Si", 0.8259, 0.6663, 0.6201], ["Si", 0.8317, 0.1681, 0.6199], ["C", 0.1647, 0.6672, 0.6066], ["C", 0.3277, 0.9981, 0.6075], ["C", 0.1633, 0.1664, 0.6072], ["C", 0.3286, 0.5021, 0.6057], ["C", 0.4989, 0.8357, 0.607], ["C", 0.4948, 0.3298, 0.6049], ["C", 0.6601, 0.6668, 0.6065], ["C", 0.8323, 0.0021, 0.6073], ["C", 0.6659, 0.1683, 0.6058], ["C", 0.829, 0.5007, 0.606], ["C", 0.9943, 0.8334, 0.6069], ["C", 0.9983, 0.3343, 0.6068], ["Si", 0.1667, 0.6671, 0.564], ["Si", 0.3318, 0.9993, 0.5642], ["Si", 0.1658, 0.1661, 0.5641], ["Si", 0.3321, 0.5007, 0.5633], ["Si", 0.4998, 0.8334, 0.5642], ["Si", 0.4989, 0.332, 0.5629], ["Si", 0.6656, 0.6672, 0.5637], ["Si", 0.8332, 0.0001, 0.5642], ["Si", 0.6668, 0.1667, 0.5633], ["Si", 0.8327, 0.5004, 0.5635], ["Si", 0.999, 0.8335, 0.5642], ["Si", 0.9999, 0.3333, 0.5636], ["C", 0.1667, 0.5, 0.5495], ["C", 0.3333, 0.8333, 0.5495], ["C", 0.1667, 1.0, 0.5495], ["C", 0.3333, 0.3333, 0.5495], ["C", 0.5, 0.6667, 0.5495], ["C", 0.5, 0.1667, 0.5495], ["C", 0.6667, 0.5, 0.5495], ["C", 0.8333, 0.8333, 0.5495], ["C", 0.6667, 1.0, 0.5495], ["C", 0.8333, 0.3333, 0.5495], ["C", 0.0, 0.6667, 0.5495], ["C", 0.0, 0.1667, 0.5495], ["Si", 0.1667, 0.5, 0.5066], ["Si", 0.3333, 0.8333, 0.5066], ["Si", 0.1667, 1.0, 0.5066], ["Si", 0.3333, 0.3333, 0.5066], ["Si", 0.5, 0.6667, 0.5066], ["Si", 0.5, 0.1667, 0.5066], ["Si", 0.6667, 0.5, 0.5066], ["Si", 0.8333, 0.8333, 0.5066], ["Si", 0.6667, 1.0, 0.5066], ["Si", 0.8333, 0.3333, 0.5066], ["Si", 0.0, 0.6667, 0.5066], ["Si", 0.0, 0.1667, 0.5066], ["C", 0.1667, 0.6667, 0.4924], ["C", 0.3333, 0.0, 0.4924], ["C", 0.1667, 0.1667, 0.4924], ["C", 0.3333, 0.5, 0.4924], ["C", 0.5, 0.8333, 0.4924], ["C", 0.5, 0.3333, 0.4924], ["C", 0.6667, 0.6667, 0.4924], ["C", 0.8333, 0.0, 0.4924], ["C", 0.6667, 0.1667, 0.4924], ["C", 0.8333, 0.5, 0.4924], ["C", 0.0, 0.8333, 0.4924], ["C", 0.0, 0.3333, 0.4924], ["Si", 0.1667, 0.6667, 0.4496], ["Si", 0.3333, 0.0, 0.4496], ["Si", 0.1667, 0.1667, 0.4496], ["Si", 0.3333, 0.5, 0.4496], ["Si", 0.5, 0.8333, 0.4496], ["Si", 0.5, 0.3333, 0.4496], ["Si", 0.6667, 0.6667, 0.4496], ["Si", 0.8333, 0.0, 0.4496], ["Si", 0.6667, 0.1667, 0.4496], ["Si", 0.8333, 0.5, 0.4496], ["Si", 0.0, 0.8333, 0.4496], ["Si", 0.0, 0.3333, 0.4496], ["C", 1.0, 0.5, 0.4355], ["C", 0.1667, 0.8333, 0.4355], ["C", 0.0, 0.0, 0.4355], ["C", 0.1667, 0.3333, 0.4355], ["C", 0.3333, 0.6667, 0.4355], ["C", 0.3333, 0.1667, 0.4355], ["C", 0.5, 0.5, 0.4355], ["C", 0.6667, 0.8333, 0.4355], ["C", 0.5, 1.0, 0.4355], ["C", 0.6667, 0.3333, 0.4355], ["C", 0.8333, 0.6667, 0.4355], ["C", 0.8333, 0.1667, 0.4355], ["Si", 1.0, 0.5, 0.3926], ["Si", 0.1667, 0.8333, 0.3926], ["Si", 0.0, 0.0, 0.3926], ["Si", 0.1667, 0.3333, 0.3926], ["Si", 0.3333, 0.6667, 0.3926], ["Si", 0.3333, 0.1667, 0.3926], ["Si", 0.5, 0.5, 0.3926], ["Si", 0.6667, 0.8333, 0.3926], ["Si", 0.5, 1.0, 0.3926], ["Si", 0.6667, 0.3333, 0.3926], ["Si", 0.8333, 0.6667, 0.3926], ["Si", 0.8333, 0.1667, 0.3926], ["C", 0.1667, 0.6667, 0.3783], ["C", 0.3333, 0.0, 0.3783], ["C", 0.1667, 0.1667, 0.3783], ["C", 0.3333, 0.5, 0.3783], ["C", 0.5, 0.8333, 0.3783], ["C", 0.5, 0.3333, 0.3783], ["C", 0.6667, 0.6667, 0.3783], ["C", 0.8333, 0.0, 0.3783], ["C", 0.6667, 0.1667, 0.3783], ["C", 0.8333, 0.5, 0.3783], ["C", 0.0, 0.8333, 0.3783], ["C", 0.0, 0.3333, 0.3783], ["H", 0.1667, 0.6667, 0.3541], ["H", 0.3333, 0.0, 0.3541], ["H", 0.1667, 0.1667, 0.3541], ["H", 0.3333, 0.5, 0.3541], ["H", 0.5, 0.8333, 0.3541], ["H", 0.5, 0.3333, 0.3541], ["H", 0.6667, 0.6667, 0.3541], ["H", 0.8333, 0.0, 0.3541], ["H", 0.6667, 0.1667, 0.3541], ["H", 0.8333, 0.5, 0.3541], ["H", 0.0, 0.8333, 0.3541], ["H", 0.0, 0.3333, 0.3541], ["Si", 0.0048, 0.4976, 0.0002], ["Si", 0.1726, 0.8333, 0.0005], ["Si", 0.0041, 0.0004, 0.0011], ["Si", 0.1696, 0.3319, 0.0013], ["Si", 0.336, 0.6663, 0.0], ["Si", 0.3377, 0.1655, 0.0011], ["Si", 0.4983, 0.4954, 0.9991], ["Si", 0.6707, 0.835, 0.9983], ["Si", 0.5036, 0.0029, 0.0001], ["Si", 0.6718, 0.3315, 0.0012], ["Si", 0.8363, 0.665, 0.9986], ["Si", 0.8393, 0.1664, 0.0018], ["C", 0.1695, 0.666, 0.0144], ["C", 0.3363, 0.9995, 0.015], ["C", 0.1702, 0.1655, 0.0148], ["C", 0.3359, 0.4999, 0.0144], ["C", 0.5044, 0.8343, 0.0131], ["C", 0.5039, 0.333, 0.0144], ["C", 0.6685, 0.666, 0.0121], ["C", 0.836, 0.9978, 0.0144], ["C", 0.6714, 0.1655, 0.015], ["C", 0.8378, 0.5011, 0.0138], ["C", 0.0026, 0.8319, 0.0133], ["C", 0.0036, 0.3324, 0.0153], ["Si", 0.167, 0.6664, 0.057], ["Si", 0.3338, 0.9998, 0.0573], ["Si", 0.1672, 0.1663, 0.0574], ["Si", 0.3338, 0.5001, 0.057], ["Si", 0.5011, 0.8335, 0.0565], ["Si", 0.5005, 0.3333, 0.057], ["Si", 0.6668, 0.6666, 0.0562], ["Si", 0.8332, 0.9991, 0.0572], ["Si", 0.6673, 0.1662, 0.0573], ["Si", 0.8343, 0.5006, 0.0568], ["Si", 0.0002, 0.8327, 0.0568], ["Si", 0.0006, 0.3334, 0.0575], ["C", 0.1667, 0.5, 0.0712], ["C", 0.3333, 0.8333, 0.0712], ["C", 0.1667, 1.0, 0.0712], ["C", 0.3333, 0.3333, 0.0712], ["C", 0.5, 0.6667, 0.0712], ["C", 0.5, 0.1667, 0.0712], ["C", 0.6667, 0.5, 0.0712], ["C", 0.8333, 0.8333, 0.0712], ["C", 0.6667, 1.0, 0.0712], ["C", 0.8333, 0.3333, 0.0712], ["C", 0.0, 0.6667, 0.0712], ["C", 0.0, 0.1667, 0.0712], ["Si", 0.1667, 0.5, 0.1141], ["Si", 0.3333, 0.8333, 0.1141], ["Si", 0.1667, 1.0, 0.1141], ["Si", 0.3333, 0.3333, 0.1141], ["Si", 0.5, 0.6667, 0.1141], ["Si", 0.5, 0.1667, 0.1141], ["Si", 0.6667, 0.5, 0.1141], ["Si", 0.8333, 0.8333, 0.1141], ["Si", 0.6667, 1.0, 0.1141], ["Si", 0.8333, 0.3333, 0.1141], ["Si", 0.0, 0.6667, 0.1141], ["Si", 0.0, 0.1667, 0.1141], ["C", 0.1667, 0.6667, 0.1283], ["C", 0.3333, 0.0, 0.1283], ["C", 0.1667, 0.1667, 0.1283], ["C", 0.3333, 0.5, 0.1283], ["C", 0.5, 0.8333, 0.1283], ["C", 0.5, 0.3333, 0.1283], ["C", 0.6667, 0.6667, 0.1283], ["C", 0.8333, 0.0, 0.1283], ["C", 0.6667, 0.1667, 0.1283], ["C", 0.8333, 0.5, 0.1283], ["C", 0.0, 0.8333, 0.1283], ["C", 0.0, 0.3333, 0.1283], ["Si", 0.1667, 0.6667, 0.1711], ["Si", 0.3333, 0.0, 0.1711], ["Si", 0.1667, 0.1667, 0.1711], ["Si", 0.3333, 0.5, 0.1711], ["Si", 0.5, 0.8333, 0.1711], ["Si", 0.5, 0.3333, 0.1711], ["Si", 0.6667, 0.6667, 0.1711], ["Si", 0.8333, 0.0, 0.1711], ["Si", 0.6667, 0.1667, 0.1711], ["Si", 0.8333, 0.5, 0.1711], ["Si", 0.0, 0.8333, 0.1711], ["Si", 0.0, 0.3333, 0.1711], ["C", 1.0, 0.5, 0.1852], ["C", 0.1667, 0.8333, 0.1852], ["C", 0.0, 0.0, 0.1852], ["C", 0.1667, 0.3333, 0.1852], ["C", 0.3333, 0.6667, 0.1852], ["C", 0.3333, 0.1667, 0.1852], ["C", 0.5, 0.5, 0.1852], ["C", 0.6667, 0.8333, 0.1852], ["C", 0.5, 1.0, 0.1852], ["C", 0.6667, 0.3333, 0.1852], ["C", 0.8333, 0.6667, 0.1852], ["C", 0.8333, 0.1667, 0.1852], ["Si", 1.0, 0.5, 0.2281], ["Si", 0.1667, 0.8333, 0.2281], ["Si", 0.0, 0.0, 0.2281], ["Si", 0.1667, 0.3333, 0.2281], ["Si", 0.3333, 0.6667, 0.2281], ["Si", 0.3333, 0.1667, 0.2281], ["Si", 0.5, 0.5, 0.2281], ["Si", 0.6667, 0.8333, 0.2281], ["Si", 0.5, 1.0, 0.2281], ["Si", 0.6667, 0.3333, 0.2281], ["Si", 0.8333, 0.6667, 0.2281], ["Si", 0.8333, 0.1667, 0.2281], ["C", 0.1667, 0.6667, 0.2424], ["C", 0.3333, 0.0, 0.2424], ["C", 0.1667, 0.1667, 0.2424], ["C", 0.3333, 0.5, 0.2424], ["C", 0.5, 0.8333, 0.2424], ["C", 0.5, 0.3333, 0.2424], ["C", 0.6667, 0.6667, 0.2424], ["C", 0.8333, 0.0, 0.2424], ["C", 0.6667, 0.1667, 0.2424], ["C", 0.8333, 0.5, 0.2424], ["C", 0.0, 0.8333, 0.2424], ["C", 0.0, 0.3333, 0.2424], ["H", 0.1667, 0.6667, 0.2666], ["H", 0.3333, 0.0, 0.2666], ["H", 0.1667, 0.1667, 0.2666], ["H", 0.3333, 0.5, 0.2666], ["H", 0.5, 0.8333, 0.2666], ["H", 0.5, 0.3333, 0.2666], ["H", 0.6667, 0.6667, 0.2666], ["H", 0.8333, 0.0, 0.2666], ["H", 0.6667, 0.1667, 0.2666], ["H", 0.8333, 0.5, 0.2666], ["H", 0.0, 0.8333, 0.2666], ["H", 0.0, 0.3333, 0.2666], ["O", 0.1706, 0.3252, 0.9645], ["Tm", 0.9146, 0.6005, 0.69], ["O", 0.5084, 0.719, 0.8068], ["O", 0.9409, 0.9474, 0.9104], ["Tm", 0.1499, 0.9757, 0.6901], ["O", 0.5032, 0.022, 0.9032], ["O", 0.9912, 0.8032, 0.7203], ["O", 0.7182, 0.5627, 0.7161], ["O", 0.6099, 0.2143, 0.8591], ["O", 0.8043, 0.1159, 0.9104], ["O", 0.283, 0.4761, 0.7651], ["O", 0.4512, 0.3407, 0.8392], ["O", 0.1603, 0.2482, 0.8107], ["O", 0.3315, 0.6655, 0.9009], ["Tm", 0.8744, 0.3758, 0.7505], ["O", 0.1649, 0.8342, 0.7918], ["O", 0.9268, 0.5925, 0.7668], ["O", 0.7486, 0.4593, 0.8212], ["Tm", 0.3625, 0.0291, 0.8681], ["O", 0.1723, 0.3414, 0.6582], ["O", 0.2861, 0.9127, 0.7132], ["Tm", 0.6538, 0.4394, 0.8638], ["O", 0.4686, 0.4677, 0.6538], ["O", 0.9968, 0.0006, 0.6602], ["Ti", 0.0618, 0.3628, 0.8219], ["O", 0.2853, 0.4818, 0.843], ["Tm", 0.7244, 0.8999, 0.804], ["O", 0.0088, 0.4842, 0.9635], ["O", 0.9799, 0.3153, 0.7844], ["O", 0.8396, 0.6679, 0.9603], ["O", 0.9344, 0.2306, 0.8474], ["Tm", 0.78, 0.9824, 0.7098], ["O", 0.0648, 0.5452, 0.7189], ["Tm", 0.3622, 0.8419, 0.9316], ["Tm", 0.9513, 0.6458, 0.8144], ["O", 0.1507, 0.0373, 0.8518], ["O", 0.3668, 0.787, 0.7582], ["Tm", 0.5264, 0.368, 0.7423], ["O", 0.5001, 0.0135, 0.9634], ["Ti", 0.3126, 0.3192, 0.681], ["O", 0.3458, 0.1857, 0.9007], ["O", 0.9009, 0.8395, 0.8106], ["O", 0.6895, 0.8522, 0.9596], ["Tm", 0.1866, 0.1755, 0.9342], ["Tm", 0.1964, 0.0475, 0.8033], ["O", 0.5121, 0.0215, 0.6568], ["Tm", 0.0227, 0.3685, 0.6882], ["Tm", 0.1378, 0.6531, 0.8731], ["O", 0.7133, 0.8857, 0.8548], ["Tm", 0.397, 0.4444, 0.8034], ["O", 0.9491, 0.2102, 0.7252], ["O", 0.7592, 0.8808, 0.7552], ["O", 0.4893, 0.4856, 0.9622], ["O", 0.9891, 0.4998, 0.6564], ["Tm", 0.3901, 0.865, 0.8041], ["O", 0.3514, 0.8165, 0.8512], ["O", 0.6536, 0.2881, 0.7621], ["Ti", 0.8351, 0.0103, 0.938], ["O", 0.6322, 0.0554, 0.708], ["Tm", 0.7164, 0.0913, 0.8641], ["O", 0.3397, 0.1646, 0.9639], ["O", 0.068, 0.5408, 0.8297], ["Tm", 0.2493, 0.2729, 0.8629], ["Tm", 0.4681, 0.6868, 0.8615], ["O", 0.3359, 0.2396, 0.7718], ["O", 0.0215, 0.4881, 0.9052], ["O", 0.2007, 0.1932, 0.7109], ["O", 0.5627, 0.7692, 0.7112], ["O", 0.3866, 0.0595, 0.818], ["Tm", 0.6475, 0.5693, 0.9302], ["O", 0.3337, 0.6681, 0.9632], ["O", 0.6796, 0.3244, 0.9647], ["O", 0.6747, 0.8421, 0.6591], ["O", 0.181, 0.3203, 0.9042], ["O", 0.8059, 0.6559, 0.657], ["Tm", 0.8467, 0.3409, 0.9317], ["O", 0.8327, 0.1813, 0.6587], ["Tm", 0.1562, 0.7491, 0.7456], ["Tm", 0.8136, 0.7047, 0.7537], ["O", 0.8517, 0.1635, 0.9643], ["O", 0.6344, 0.0395, 0.8125], ["O", 0.3409, 0.6787, 0.6589], ["O", 0.5847, 0.548, 0.7706], ["O", 0.0043, 0.0032, 0.963], ["Tm", 0.4274, 0.8551, 0.6914], ["O", 0.8053, 0.35, 0.7024], ["O", 0.3238, 0.1705, 0.6589], ["O", 0.6465, 0.3222, 0.6561], ["O", 0.9391, 0.6927, 0.8659], ["Tm", 0.1375, 0.2654, 0.7571], ["O", 0.6855, 0.4028, 0.9119], ["O", 0.1797, 0.8362, 0.9632], ["O", 0.5914, 0.5951, 0.8854], ["Ti", 0.6828, 0.1949, 0.6783], ["Tm", 0.9215, 0.8808, 0.8604], ["Tm", 0.194, 0.4907, 0.9315], ["O", 0.4278, 0.4532, 0.7095], ["Tm", 0.0227, 0.8129, 0.9317], ["O", 0.1959, 0.8471, 0.9023], ["Tm", 0.5072, 0.1894, 0.9321], ["Tm", 0.6119, 0.6337, 0.6825], ["O", 0.1398, 0.8173, 0.6585], ["Tm", 0.6023, 0.2324, 0.8091], ["Tm", 0.4752, 0.672, 0.7534]]}, "definitions": "The barrier for holes is the channel's valence edge less the insulator's, and that for electrons is the insulator's conduction edge less the channel's. By our own rule, the glass's valence edge passes over one filled level for every 20 anions, which in oxides usually puts it 0.2 to 0.7 eV under the highest, and with nitrogen can put it further. Its conduction edge passes over up to as many empty levels that are spread over fewer than ten atoms.", "run_times": ["r²SCAN and HSE06 on the channel's crystal in our DFT code (8 atoms): 8 s on 16 vCPUs (Intel Xeon).", "melt, quench and vibrations of the glass with PET-MAD, 6 runs (102 atoms): 2,441 to 3,265 s each on 4 vCPUs (AMD EPYC).", "r²SCAN relaxation of the glass in our DFT code, 6 runs (102 atoms): 135 to 993 s each on 16 vCPUs (AMD EPYC, Intel Xeon).", "levels of the glass in our DFT code, once with HSE06 and twice with dielectric-dependent PBE0, 6 runs (102 atoms): 240 to 572 s each on 16 vCPUs (AMD EPYC, Intel Xeon).", "melt and quench of the insulator on the channel with PET-MAD, 10 runs (272 atoms): 594 to 1,373 s each on 16 vCPUs (AMD EPYC, Intel Xeon).", "r²SCAN relaxation of the stack in our DFT code, 10 runs (368 atoms): 253 to 580 s each on 16 vCPUs (Intel Xeon)."]}